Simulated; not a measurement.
{"formula": "KCu4(AsO4)3", "space_group": "C2/c", "property": "electric field gradients and quadrupole couplings", "method": {"name": "r²SCAN+U (U = 3 eV on Cu)", "program": "dft", "known_error": "In our tests on 74 crystals, none a known magnet or with a U, 83 quadrupole couplings lay typically 10% from the measured ones, but small ones can be far off, and in four salts with nearly degenerate d orbitals Fe's Mössbauer splittings were mostly 1.6 to 3 times too large."}, "notes": ["The gradients are for atoms at rest. Vzz is the tensor's principal value of largest size. A coupling is the size of eQVzz/h, for the isotope's tabulated quadrupole moment Q (Stone, IAEA, INDC(NDS)-0833, 2021). A site's number counts its element's sites in the structure's order.", "The gradients are those of the magnetic state, whose order, uneven filling of the orbitals or slight distortion can give a site a gradient or an asymmetry that the structure's symmetry forbids. Where it makes a site's atoms differ, the largest is given. An NQR line leaves out the hyperfine field of that order, which would split it.", "The remaining notes are on the crystal's structure and ground state.", "In our tests on ten oxides and oxychlorides of divalent Cu, the gap in r²SCAN with a U missed measured ones by 0.4 eV on average, and was from 1.0 too narrow to 0.4 too wide.", "r²SCAN+U can choose the wrong magnetic order, or give one to a crystal that really has none."], "caution": "Some of these results are doubtful; see the notes after them.", "values": {"sites": {"K": {"Vzz_1e21_V_per_m2": -1.58, "asymmetry": 0.32, "isotope": "39K", "quadrupole_coupling_size_MHz": 2.31, "highest_NQR_line_MHz": 1.17}, "Cu1": {"Vzz_1e21_V_per_m2": -10.3, "asymmetry": 0.25, "Vzz_axis": "at 81° to its shortest bond (to O)", "isotope": "63Cu", "quadrupole_coupling_size_MHz": 55.0, "highest_NQR_line_MHz": 27.8}, "Cu2": {"Vzz_1e21_V_per_m2": -18.8, "asymmetry": 0.13, "Vzz_axis": "along c", "isotope": "63Cu", "quadrupole_coupling_size_MHz": 100, "highest_NQR_line_MHz": 50.2}, "Cu3": {"Vzz_1e21_V_per_m2": -19.1, "asymmetry": 0.35, "Vzz_axis": "along c", "isotope": "63Cu", "quadrupole_coupling_size_MHz": 101, "highest_NQR_line_MHz": 51.8}, "As1": {"Vzz_1e21_V_per_m2": 10.4, "asymmetry": 0.46, "isotope": "75As", "quadrupole_coupling_size_MHz": 78.4, "highest_NQR_line_MHz": 40.6}, "As2": {"Vzz_1e21_V_per_m2": 5.03, "asymmetry": 0.43, "isotope": "75As", "quadrupole_coupling_size_MHz": 37.9, "highest_NQR_line_MHz": 19.5}, "O1": {"Vzz_1e21_V_per_m2": 14.1, "asymmetry": 0.37, "isotope": "17O", "quadrupole_coupling_size_MHz": 8.76, "highest_NQR_line_MHz": 2.56}, "O2": {"Vzz_1e21_V_per_m2": -11.2, "asymmetry": 0.79, "isotope": "17O", "quadrupole_coupling_size_MHz": 6.95, "highest_NQR_line_MHz": 1.9}, "O3": {"Vzz_1e21_V_per_m2": 12.0, "asymmetry": 0.8, "isotope": "17O", "quadrupole_coupling_size_MHz": 7.4, "highest_NQR_line_MHz": 2.02}, "O4": {"Vzz_1e21_V_per_m2": 13.8, "asymmetry": 0.46, "isotope": "17O", "quadrupole_coupling_size_MHz": 8.53, "highest_NQR_line_MHz": 2.46}, "O5": {"Vzz_1e21_V_per_m2": 14.2, "asymmetry": 0.29, "isotope": "17O", "quadrupole_coupling_size_MHz": 8.8, "highest_NQR_line_MHz": 2.6}, "O6": {"Vzz_1e21_V_per_m2": 13.2, "asymmetry": 0.53, "isotope": "17O", "quadrupole_coupling_size_MHz": 8.15, "highest_NQR_line_MHz": 2.33}}}, "structure": {"cell": {"a": 12.285, "b": 12.452, "c": 7.371, "beta": 118.44}, "sites": [["K", "4e", 0, 0.0122, 0.25], ["Cu", "4e", 0, 0.4963, 0.25], ["Cu", "4e", 0, 0.7374, 0.25], ["Cu", "8f", 0.2241, 0.157, 0.6437], ["As", "4e", 0, 0.2771, 0.25], ["As", "8f", 0.2328, 0.119, 0.1239], ["O", "8f", 0.0471, 0.2032, 0.4651], ["O", "8f", 0.1013, 0.3768, 0.2568], ["O", "8f", 0.115, 0.3863, 0.8241], ["O", "8f", 0.147, 0.1673, 0.8813], ["O", "8f", 0.1819, 0.0046, 0.6345], ["O", "8f", 0.2227, 0.1937, 0.3059]], "relaxed_in": "r²SCAN+U (U = 3 eV on Cu)", "starting_structure": "a calculated one from the Materials Project"}, "ground_state": {"method": "r²SCAN+U", "program": "dft", "energy_above_hull_meV_per_atom": 0, "magnetic_order": "antiferromagnetic"}, "notes_on_the_results": {"notes": ["By Löwdin's projections, Cu1's d orbitals hold 9.27 electrons, and dxy + dx²−y² − (dxz + dyz)/2 − dz² is −0.63, with z along the axis of Vzz; Cu2's d orbitals hold 9.22 electrons, and dxy + dx²−y² − (dxz + dyz)/2 − dz² is −0.71, with z along the axis of Vzz; Cu3's d orbitals hold 9.22 electrons, and dxy + dx²−y² − (dxz + dyz)/2 − dz² is −0.70, with z along the axis of Vzz. These counts move charge from anions to cations, so they compare only between sites with like neighbours, and to about 0.03 electron. A positive imbalance makes Vzz more positive, but uneven p orbitals, which aren't counted, often outweigh it.", "Where the asymmetry is near 1, Vzz's sign and axis say little.", "The remaining notes are on the crystal's structure and ground state.", "The electrons with a U may settle in several states, and this is the lowest that a search found in this cell."]}, "run_times": {"this_property": ["r²SCAN+U single point with electric field gradients (80 atoms, 45 k-points, spin-polarised): 3.2 min on 16 vCPUs (AMD EPYC).", "r²SCAN+U single point (80 atoms, 45 k-points, spin-polarised): 4.4 min on 16 vCPUs (AMD EPYC).", "Together these used 2.0 vCPU-hours."]}}